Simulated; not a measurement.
{"formula": "ZnGeP2", "space_group": "I-42d", "property": "the electronic and static permittivities, Born charges and optical vibrations at Γ", "method": {"name": "the dielectric response, starting from the crystal as relaxed in r²SCANh", "program": "our DFT code", "as_run": ["Our DFT code calculated the response to a field and the vibrations at Γ by perturbation theory in r²SCANh, for the relaxed crystal. The force constants come from a coarser k-mesh than usual, and are corrected by the change that r²SCAN shows between the two."], "in_general": "Perturbation theory gives the electronic permittivity and, except in most magnets, the Born charges. Where it can't take the ground state's functional, another stands in. Harmonic vibrations give the ions' part. Against measurements, r²SCAN's electronic permittivity was typically 5% off (HSE06's 2%), at worst 31% high or 66% low, and the top frequency 3%. Across 120 crystals, r²SCAN's static permittivity was typically 4% off below 20, and 21% above. Our DFT code gives the electrons' response and force constants. A repeat uses VASP. Our own scripts take slopes where runs give only forces or Berry phases, impose symmetry and sum rules, find the modes, and apply Gonze and Lee's formulas."}, "notes": ["Our DFT code calculated the response to a field and the vibrations at Γ by perturbation theory in r²SCANh, for the relaxed crystal. The force constants come from a coarser k-mesh than usual, and are corrected by the change that r²SCAN shows between the two."], "caution": "Some of these results are doubtful; see the notes after them.", "values": {"electronic_permittivity": null, "static_permittivity": null, "refractive_index": null, "birefringence": null, "lowest_optical_vibration_at_Γ_in_cm⁻¹": null, "highest_vibration_at_Γ_without_the_longitudinal_shift_in_cm⁻¹": null, "highest_vibration_at_Γ_with_the_longitudinal_shift_in_cm⁻¹": null}, "structure": {"cell": {"a": 5.446, "c": 10.705}, "sites": [["Zn", "4a", 0, 0, 0], ["Ge", "4b", 0, 0, 0.5], ["P", "8d", 0.2557, 0.25, 0.125]], "relaxed_in": "r²SCANh", "starting_structure": "a measured one from the Crystallography Open Database"}, "notes_on_the_results": {"notes": ["This tool's values are printed only as calculated, and are too unsure to count as results. The response to a field didn't converge with the k-points of our usual mesh, nor with those of a finer one.", "Electronic permittivity ε∞, with the ions held: 9.50 in the plane of a and b and 9.70 along c, with a mean of 9.57. Well below the gap and above the vibrations, the mean gives a refractive index of 3.093, and the birefringence is 0.032, with the higher index for a field along c.", "Born charges in e, as means over directions: Zn +1.63, Ge +2.11, P −1.87.", "Static permittivity, with the ions free and the cell held: 11.1 in the plane of a and b and 11.3 along c, with a mean of 11.2. Of the 1.63 that the ions add to the mean, 0.45 comes from the vibration at 342 cm⁻¹ (kinetic energy 75% P and 18% Zn), 0.42 from that at 369 cm⁻¹ (72% P and 24% Ge) and 0.34 from that at 385 cm⁻¹ (75% P and 25% Ge). The lowest vibration that adds 0.1 or more is at 330 cm⁻¹ (81% P and 19% Zn), and adds 0.24. The polar vibrations' mean frequency, weighted by what each adds and taken over inverse squares, is 342 cm⁻¹. That leaves out those under 206 cm⁻¹, which together add only 0.02.", "Optical vibrations at Γ, without the longitudinal shift, in cm⁻¹: 103* (×2), 126*, 127, 148* (×2), 206* (×2), 249, 325, 330* (×2), 331, 342*, 369* (×2), 371, 385* (×2), 391, 403*. Those marked * are infrared-active. The lowest one's kinetic energy is 63% Zn, 19% P and 18% Ge, and the highest one's 82% P and 18% Ge. With the field that a long polar wave brings, the highest frequency in any direction is 411 cm⁻¹."], "on_the_method": {"caveats": ["This tool's values are printed only as calculated, and are too unsure to count as results."]}}, "run_times": {"this_calculation": ["Our DFT code, r²SCANh DFPT Γ-point phonons with their ground state (8 atoms, 75 k-points): 18 min on 16 vCPUs (AMD EPYC).", "Our DFT code, r²SCAN DFPT Γ-point phonons with their ground state, 2 runs (8 atoms): 96 s (75 k-points) and 2.4 min (5×5×5 k-mesh) on 16 vCPUs (Intel Xeon).", "Our DFT code, r²SCANh single point (8 atoms, 32 k-points): 13 s on 16 vCPUs (Intel Xeon).", "Our DFT code, r²SCANh DFPT permittivity and Born charges with their ground state (8 atoms, 32 k-points): 1.8 min on 16 vCPUs (AMD EPYC).", "Our DFT code, r²SCANh DFPT permittivity and Born charges with their ground state (8 atoms, 5×5×5 k-mesh): 4.7 min on 32 vCPUs (Intel Xeon).", "Our DFT code, r²SCAN DFPT permittivity and Born charges with their ground state (8 atoms, 32 k-points): 31 s on 4 vCPUs (AMD EPYC).", "Our DFT code, r²SCAN DFPT permittivity and Born charges with their ground state, 2 runs (8 atoms, 5×5×5 k-mesh): 27 s and 86 s (6×6×6 k-mesh for the field's response in a reduced basis, 10×10×10 k-mesh for the sum of the electric susceptibility) on 16 vCPUs.", "Together these used 9.4 vCPU-hours."]}}